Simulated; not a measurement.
{"series": "Al(N(CH3)2)3* + Ni(tmeda)Cl2* → Al(N(CH3)2)3Cl* + Ni(tmeda)Cl* (tmeda is tetramethylethylenediamine, C6H16N2), on the clean faces of conductors", "what_changes": "the face", "about": "These values are gathered from the members' own records, and the series may have further members that aren't given here. A pair of members is compared in the methods that have both. The methods disagree on it if two put it in opposite orders, each by more than any stated margin, and it's otherwise too close to tell if one is within that margin. Signs are counted likewise. A percentage is null where the mean size is within the margin. Agreement between methods doesn't show that they're right.", "quantities": [{"quantity": "the reaction's energy, in eV", "methods_and_checks": ["Plane-wave PAW DFT. rev-vdW-DF2 made the structures and vibrations, from starts that learned potentials proposed, and r²SCAN+rVV10, optB88-vdW and RPBE are single points on those structures. optB88-vdW is close kin to rev-vdW-DF2, so their agreement shows little, and RPBE has no dispersion, so it binds large fragments too weakly. A star marks what is adsorbed. Each fragment is alone in its cell on a clean face, where a film that grows is crowded and rough. Energies are electronic, with no zero-point energy unless they say so. Against 9 binding energies of H, O and small molecules on Ru, Rh and Ir, derived from measurements, the mean absolute error was 0.33 eV (29% of the mean size) in rev-vdW-DF2, 0.49 (43%) in r²SCAN+rVV10, 0.33 (29%) in optB88-vdW and 0.29 (25%) in RPBE. In rev-vdW-DF2, all of them were too strong. RPBE's error is mostly that of NH₃ and two alkanes, which it binds too weakly or not at all. In rev-vdW-DF2, 7 differences between them of over 0.2 eV (0.61 on average) were 25% off, and 100% had the right sign. So rev-vdW-DF2 missed our pass mark (0.2 eV and 25%, with differences under 50% off and 85% right in sign). Trends between faces are barely tested. No measured case had a halogen, a precursor or a large ligand, or was on Mo or a compound. In all 26 whole reactions that were checked against tabulated enthalpies (of metal halides, carbonyls and RuO₄), all four methods put the way from the gaseous precursor to the film too far uphill, by a mean 1.6 to 1.9 eV a molecule (47% to 57% of the mean size). Their spread doesn't show this error, and how it's shared among the steps is unknown."], "members": [{"member": "NiAl(100)", "rev-vdW-DF2": -0.12, "r²SCAN+rVV10": -0.12, "optB88-vdW": -0.11, "RPBE": 0.15}, {"member": "NiAl(110)", "note": "Ni(tmeda)Cl2* is taken as it lands from the gas, with no full bond from its Ni to the slab. A form with one may be much lower, and may be the one in which it lands on another face.", "rev-vdW-DF2": -0.85, "r²SCAN+rVV10": -0.43, "optB88-vdW": -0.84, "RPBE": -0.24}, {"member": "Ni₂Al₃(10-11)", "rev-vdW-DF2": -0.25, "r²SCAN+rVV10": -0.35, "optB88-vdW": -0.22, "RPBE": 0.03}]}, {"quantity": "the barrier, as the rise from the reactants to the highest of them, the top and the products, in eV"}]}